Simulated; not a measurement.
{"formula": "Rb3Sr2USe6", "space_group": "C2/m", "property": "Bader charges", "method": {"name": "r²SCAN+rVV10, with Bader's analysis of the density", "program": "our DFT code", "known_error": "In our tests on over 100 crystals, our DFT code's and VASP's mean charges of an element differed by 0.01 e in the median, and by about 0.3 e at most, in perchlorates, where our DFT code's match a calculation with all the electrons."}, "notes": ["A Bader charge is not an oxidation state: in a salt it's usually smaller, and in an alloy it also counts how the atoms share the space.", "Our own script averages the atoms' charges, and gives any maximum of the density on a bond between two like atoms of a non-metal or metalloid to those atoms.", "The values leave out spin–orbit coupling.", "The remaining notes are on the crystal's structure and ground state.", "A partly filled 5f shell has several states in r²SCAN, and a calculation can end in one that is up to 0.1 eV per atom above the lowest, with another gap and another ranking of the magnetic orders.", "The ground state's moments on uranium are the spins alone, without the orbital moments that spin–orbit coupling brings. The real moments on uranium, and their order, may be quite different, or they may vanish.", "r²SCAN puts the filled 5f levels of uranium too high and the empty ones too low, so the real gap may be much wider than r²SCAN's.", "With spin–orbit coupling a gap in r²SCAN+rVV10 is usually too narrow, so it needn't be nearer the real one than the gap without.", "r²SCAN+rVV10 can choose the wrong magnetic order, or give one to a crystal that really has none."], "caution": "The crystal's structure or ground state is in some doubt; see the notes after the results.", "structure": {"cell": {"a": 7.615, "b": 13.169, "c": 8.246, "beta": 107.94}, "sites": [["Rb", "2a", 0, 0, 0], ["Rb", "4g", 0, 0.3257, 0], ["Sr", "4h", 0, 0.1659, 0.5], ["U", "2d", 0, 0.5, 0.5], ["Se", "4i", 0.2683, 0, 0.704], ["Se", "8j", 0.2181, 0.349, 0.7016]], "relaxed_in": "r²SCAN+rVV10", "starting_structure": "a calculated one from the Alexandria database"}, "values": {"mean_charges_e": {"Rb": 0.79, "Sr": 1.5, "U": 2.05, "Se": -1.24}, "mean_basin_volumes_Å3": {"Rb": 29.2, "Sr": 19.7, "U": 20.0, "Se": 41.0}}, "ground_state": {"method": "r²SCAN+rVV10", "program": "our DFT code", "energy_above_hull_meV_per_atom": 0, "magnetic_order": "antiferromagnetic"}, "notes_on_the_results": {"notes": ["The remaining notes are on the crystal's structure and ground state.", "The spins lie 7.6 Å or more apart and hardly couple, so they would be paramagnetic at all but the lowest temperatures.", "The ground state's band edges weren't searched for again with spin–orbit coupling, so its gap with that may be too wide."]}, "run_times": {"this_property": ["Our DFT code, r²SCAN+rVV10 single point with Bader charges (24 atoms, 48 k-points, spin-polarised): 64 s on 16 vCPUs (AMD EPYC)."]}}